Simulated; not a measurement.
{"formula": "NaAgAu2Br6", "space_group": "P1", "property": "electric field gradients and quadrupole couplings", "method": {"name": "r²SCAN+rVV10", "program": "dft", "known_error": "These runs use's own PAW data, which differ from the ground state's."}, "notes": ["The gradients are for atoms at rest. Vzz is the tensor's principal value of largest size. A coupling is the size of eQVzz/h, for the isotope's tabulated quadrupole moment Q (Stone, IAEA, INDC(NDS)-0833, 2021). A site's number counts its element's sites in the structure's order.", "Spin–orbit coupling is left out, which can move the gradients at and beside Au. In our tests it moved some heavy elements' by next to nothing, and Bi's in Bi₂Se₃ by over half.", "The remaining notes are on the crystal's structure and ground state.", "r²SCAN+rVV10 puts Cu's and Ag's filled d levels too high, so such a compound's gap is typically 1 to 2 eV too narrow, and can close."], "caution": "Some of these results are doubtful; see the notes after them.", "structure": {"cell": {"a": 6.574, "b": 7.482, "c": 7.863, "alpha": 56.12, "beta": 89, "gamma": 67.43}, "sites": [["Na", "1a", 0, 0, 0], ["Ag", "1a", 0.5039, 0.9237, 0.7375], ["Au", "1a", 0.1242, 0.5364, 0.7289], ["Au", "1a", 0.5188, 0.9263, 0.3907], ["Br", "1a", -0.0744, 0.3981, 0.013], ["Br", "1a", 0.0064, 0.3722, 0.5698], ["Br", "1a", 0.2753, 0.671, -0.0986], ["Br", "1a", 0.3259, 0.6787, 0.4384], ["Br", "1a", 0.5756, 0.9896, 0.0201], ["Br", "1a", 0.6997, 1.1377, 0.4334]], "relaxed_in": "r²SCAN+rVV10", "starting_structure": "a calculated one from the Alexandria database"}, "values": {"sites": {"Na": {"Vzz_1e21_V_per_m2": 0.32, "asymmetry": 0.76, "isotope": "23Na", "quadrupole_coupling_size_MHz": 0.813, "highest_NQR_line_MHz": 0.444}, "Ag": {"Vzz_1e21_V_per_m2": 4.35, "asymmetry": 0.71}, "Au1": {"Vzz_1e21_V_per_m2": 2.81, "asymmetry": 0.36, "Vzz_axis": "at 24° to its shortest bond (to Br)", "isotope": "197Au", "quadrupole_coupling_size_MHz": 37.2, "highest_NQR_line_MHz": 19.0}, "Au2": {"Vzz_1e21_V_per_m2": -20.5, "asymmetry": 0.88, "Vzz_axis": "towards a neighbouring Br", "isotope": "197Au", "quadrupole_coupling_size_MHz": 270, "highest_NQR_line_MHz": 152}, "Br1": {"Vzz_1e21_V_per_m2": 56.1, "asymmetry": 0.19, "isotope": "79Br", "quadrupole_coupling_size_MHz": 419, "highest_NQR_line_MHz": 211}, "Br2": {"Vzz_1e21_V_per_m2": 52.4, "asymmetry": 0.09, "isotope": "79Br", "quadrupole_coupling_size_MHz": 391, "highest_NQR_line_MHz": 196}, "Br3": {"Vzz_1e21_V_per_m2": 52.8, "asymmetry": 0.24, "isotope": "79Br", "quadrupole_coupling_size_MHz": 394, "highest_NQR_line_MHz": 199}, "Br4": {"Vzz_1e21_V_per_m2": 47.2, "asymmetry": 0.58, "isotope": "79Br", "quadrupole_coupling_size_MHz": 353, "highest_NQR_line_MHz": 186}, "Br5": {"Vzz_1e21_V_per_m2": 27.7, "asymmetry": 0.43, "isotope": "79Br", "quadrupole_coupling_size_MHz": 207, "highest_NQR_line_MHz": 107}, "Br6": {"Vzz_1e21_V_per_m2": 38.1, "asymmetry": 0.65, "isotope": "79Br", "quadrupole_coupling_size_MHz": 285, "highest_NQR_line_MHz": 152}}}, "ground_state": {"method": "r²SCAN+rVV10", "program": "dft", "energy_above_hull_meV_per_atom": 71, "magnetic_order": "none"}, "notes_on_the_results": {"notes": ["By Löwdin's projections in the DFT code, Au1's d orbitals hold 9.44 electrons, and dxy + dx²−y² − (dxz + dyz)/2 − dz² is +0.22, with z along the axis of Vzz; Au2's d orbitals hold 9.72 electrons, and dxy + dx²−y² − (dxz + dyz)/2 − dz² is +0.18, with z along the axis of Vzz. These counts move charge from anions to cations, so they compare only between sites with like neighbours, and to about 0.03 electron. A positive imbalance makes Vzz more positive, but uneven p orbitals, which aren't counted, often outweigh it.", "The gradient at Au1 and Au2 is less sure than the known error says. Those of linear gold(I) were 11 to 38% too small, and those of square-planar gold(III) up to 1.9 mm/s off, most of all where the measured one is near zero.", "Where the asymmetry is near 1, Vzz's sign and axis say little.", "The remaining notes are on the crystal's structure and ground state.", "The crystal's relaxation moved far from the starting structure."]}, "run_times": {"this_property": ["r²SCAN+rVV10 single point with electric field gradients (10 atoms, 150 k-points): 21 s on 4 vCPUs (AMD EPYC).", "r²SCAN+rVV10 single point (10 atoms, 150 k-points): 26 s on 16 vCPUs (Intel Xeon).", "Together these used 8.3 vCPU-minutes."]}}